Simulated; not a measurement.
{"formula": "LiSi2N3", "space_group": "Cmc2_1", "property": "doping limits", "method": {"name": "r²SCAN supercells of the charged native defects, at one k-point, corrected for their size, and set against HSE06's band edges", "program": "VASP 6.6.1, with our DFT code for the band edges and the permittivity, and pydefect 0.10.1 for the correction", "known_error": "Where two crystals' limits differed by 0.75 eV or more, the one with the lower value had reached the higher measured carrier density in 26 of 26 p-type pairs, mostly against three oxides, and 36 of 47 n-type ones, and in wide gaps the limits can be too hopeful by 0.7 eV or more."}, "notes": ["The limits are from vacancies of Li, Si and N; interstitial Li, Si and N; the antisites N on Li, N on Si, Li on N, Si on N, Si on Li and Li on Si. Net charges are in brackets, with any spin. With its electrons paired, each is taken at its usual charges, or, if it has none, at growing charges of both signs, up to one that is too great for it, and beyond 4 only as far as its ions' full charges lead. Unpaired electrons are tried where one of those states has a level for them. A listed state needn't be the defect's stable one anywhere in the gap, and at a high charge may include carriers that the host traps beside it. The supercell has 96 atoms, and its images lie 10.6 Å apart. There, at one mean-value k-point, away from Γ, VASP relaxed 129 defect structures with PBEsol, and then, with r²SCAN, each defect's best at each charge that it held. A relaxation stops, often at its first step in the second functional, once it is predicted to gain under 4 meV more in the first or 8 meV in the second, and that gain is counted. One that runs out of steps may have up to 50 meV left. The size correction (after Kumagai and Oba) uses a static permittivity of 7.7 to 9.5 by axis.", "A limit is the Fermi level at which the first of these native defects costs nothing, and says nothing of whether a dopant dissolves or is shallow.", "The remaining notes are on the crystal's structure and ground state.", "The gap in r²SCAN is typically 20 to 30% too narrow, by our tests."], "structure": {"cell": {"a": 9.206, "b": 5.286, "c": 4.778}, "sites": [["Li", "4a", 0, 0.159, 0], ["Si", "8b", 0.1658, 0.3366, 0.4875], ["N", "4a", 0, 0.2255, 0.5666], ["N", "8b", 0.1981, 0.3606, 0.126]], "relaxed_in": "r²SCAN", "starting_structure": "a calculated one from the Materials Project"}, "values": {"host_band_gap_eV": 6.51, "p_type_limit_above_valence_band_eV": 0.77, "n_type_limit_below_conduction_band_eV": 1.74, "growth_for_these_limits": "the best for each doping"}, "ground_state": {"method": "r²SCAN", "program": "our DFT code", "energy_above_hull_meV_per_atom": 0, "magnetic_order": "none"}, "notes_on_the_results": {"notes": ["Aligned by the mean electrostatic potential, HSE06's valence-band top lies 0.67 eV below r²SCAN's, and its conduction-band bottom 0.09 eV above r²SCAN's, whose gap is 5.75 eV with the supercell's settings. The chemical potentials are bounded by the crystal's competing phases, calculated in our DFT code with r²SCAN at 0 K, and by N₂ at 1000 K and 1 bar, with free energies from CODATA and the NIST-JANAF tables. Any lower form of its own formula is ignored.", "p-type limit: 0.77 eV, counted from the valence-band top into the gap. With the Fermi level there, interstitial Li (+) and Si on Li (3+) cost nothing. This is in the growth that favours p-type doping most, with chemical potentials, counted from the elements at 0 K, of −1.23 eV for Li, −1.80 eV for Si and −1.03 eV for N, in equilibrium with N₂ gas at 1000 K and 1 bar.", "In that growth, with the Fermi level at the valence-band top, the formation energies, in the order in which the donors would pin it, are −0.77 eV for interstitial Li (+), −2.30 eV for Si on Li (3+), −0.68 eV for interstitial Si (4+), −0.18 eV for the N vacancy (3+), 0.15 eV for the N vacancy (2+, spin 1/2), 0.64 eV for Li on N (4+), 0.38 eV for Li on N (2+), 0.49 eV for Si on Li (2+, spin 1/2), 1.93 eV for Si on N (5+), 1.25 eV for interstitial Si (3+, spin 1/2), 0.42 eV for the N vacancy (+), 1.34 eV for Li on N (3+, spin 1/2), 3.27 eV for Si on N (4+, spin 1/2), 3.27 eV for interstitial N (3+), 3.30 eV for Si on N (3+), 2.54 eV for interstitial N (2+, spin 1/2), 5.58 eV for N on Li (4+), 4.02 eV for Si on N (2+, spin 1/2), 4.20 eV for N on Li (2+), 3.46 eV for interstitial N (+, spin 1), 3.51 eV for Li on N (+, spin 1/2), 5.27 eV for N on Li (+, spin 1/2), 6.01 eV for Si on N (+) and 7.33 eV for N on Si (+). Where a defect costs more at a greater charge, by these energies it never takes that charge with the Fermi level in the gap. For a lower form of Si on N (5+) and Si on N (7+) there is only a rough estimate from PBEsol, by which each would pin the Fermi level later. Interstitial Li (+) has 4 N at 1.84 to 2.20 Å, 2 Li at 2.13 Å and 1 Si at 2.25 Å.", "n-type limit: 1.74 eV, counted from the conduction-band bottom into the gap. With the Fermi level there, the Li vacancy (−) and Li on Si (3−) cost nothing. This is in the growth that favours n-type doping most, with chemical potentials, counted from the elements at 0 K, of −0.58 eV for Li, 0.00 eV for Si and −2.45 eV for N, in equilibrium with elemental Si.", "In that growth, with the Fermi level at the conduction-band bottom, the formation energies, in the order in which the acceptors would pin it, are −1.74 eV for the Li vacancy (−), −5.22 eV for Li on Si (3−), −3.88 eV for the Si vacancy (4−), −1.75 eV for Li on Si (2−, spin 1/2), −1.54 eV for the Si vacancy (3−, spin 1/2), −1.58 eV for N on Li (4−), −1.01 eV for the N vacancy (3−), −1.17 eV for the N vacancy (4−, spin 1/2), −0.87 eV for interstitial N (3−), −0.40 eV for the N vacancy (2−, spin 1/2), 0.38 eV for N on Li (3−, spin 1/2), 1.34 eV for N on Si (5−), 1.38 eV for N on Si (4−, spin 1/2), 1.46 eV for Li on N (4−), 1.39 eV for Si on N (3−), 1.91 eV for Si on N (4−, spin 1/2), 1.80 eV for Li on N (3−, spin 1/2), 1.36 eV for interstitial N (2−, spin 1/2), 0.89 eV for the N vacancy (−), 1.87 eV for Si on N (2−, spin 1/2), 1.93 eV for N on Li (2−), 3.28 eV for N on Si (3−, spin 1), 2.59 eV for Li on N (2−), 1.86 eV for Si on N (−), 5.32 eV for N on Si (2−, spin 1/2), 3.91 eV for Li on N (−, spin 1/2), 3.91 eV for interstitial N (−), 4.82 eV for N on Li (−, spin 1/2) and 8.13 eV for N on Si (−). Where a defect costs more at a greater charge, by these energies it never takes that charge with the Fermi level in the gap. For N on Si (7−) there is only a rough estimate from PBEsol, by which it would pin the Fermi level later. Around the Li vacancy (−), its 4 nearest N (at first 2.06 to 2.20 Å away) move about 0.1 Å outwards.", "HSE06 often falls short in a gap this wide. DD-RSH-CAM, a hybrid whose exact exchange follows the crystal's screening in r²SCAN, puts the band edges 7.7 eV apart, by our DFT code and without spin–orbit coupling. With its edges in place of HSE06's, the same defects would give a p-type limit of 1.43 eV and an n-type limit of 2.23 eV. In our tests on four oxides and nitrides, published n-type limits lay within about 0.2 eV of DD-RSH-CAM's, and three p-type ones between the two hybrids'.", "N on Li (3+), N on Si (3+) and N on Si (2+) are left out, since each doesn't hold that charge here, and takes electrons from the valence band or from distant atoms. Whether a defect holds a charge was tested only in PBEsol or r²SCAN, so a state that is left out might be held with the Fermi level between r²SCAN's band edge and HSE06's."]}, "run_times": {"this_property": ["Our DFT code, r²SCAN single point (12 atoms, 96 k-points): 4 s on 4 vCPUs (Intel Xeon 6975P-C).", "Our DFT code, HSE06 single point with band energies (12 atoms, 48 k-points, bands at 6 k-points): 32 s on 16 vCPUs (AMD EPYC).", "Our DFT code, r²SCAN single point with band energies (12 atoms, 216 k-points, bands at 4 k-points): 13 s on 4 vCPUs (Intel Xeon).", "Our DFT code, r²SCAN DFPT Γ-point phonons, permittivity and Born charges with their ground state (12 atoms, 96 k-points, further k-points of its own for the field's response): 46 s on 4 vCPUs (Intel Xeon 6975P-C).", "pydefect, finite-size charge corrections, 184 runs: 2 to 4 s each on 4 vCPUs, summing to 6.8 min.", "Our DFT code, r²SCAN DFPT permittivity and Born charges with their ground state (12 atoms, 96 k-points, further k-points of its own for the field's response): 16 s on 4 vCPUs (Intel Xeon 6975P-C).", "Our DFT code, RPA@r²SCAN dielectric matrix at one q-point with its ground state (12 atoms, 6 k-points, 1,043 empty bands, 150 eV screening cutoff): 21 s on 16 vCPUs (Intel Xeon).", "Our DFT code, DD-RSH-CAM single point (12 atoms, 48 k-points): 19 s on 16 vCPUs (Intel Xeon).", "Our DFT code, DD-RSH-CAM's screened stand-in single point with band energies (12 atoms, 48 k-points, bands at 6 k-points): 48 s on 16 vCPUs (Intel Xeon).", "Its runs, timed or not, include those on the perfect crystal, and any on an element, but not those behind its hull of competing phases."]}}